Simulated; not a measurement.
{"formula": "CaMn2O4", "space_group": "Pbcm", "property": "surface energy and band edges", "of": {"face": "(1 0 0)", "termination": "Ca, with O at 0.28 Å and Mn2O3 at 1.53 Å beneath it as cut"}, "method": {"name": "r²SCAN+U (U = 1.7 eV on Mn) on a slab, with HSE06 for the band edges that are marked so", "program": "dft", "known_error": "Magnets with a gap are untested, and on ten faces of other crystals ionisation energies were on average 0.8 eV too low in r²SCAN and 0.4 eV off in HSE06, and up to 1.7 and 1.1 too low. No slab in those tests had a U."}, "notes": ["The slab was started in the crystal's magnetic order, and no other was tried at the face.", "The moments are sizes, for each element's outermost atoms, however deep those lie. Each is within a sphere whose radius is about 0.4 of its atom's shortest bond, so a change in that bond at the face changes the value by that alone.", "The cut isn't flat, but goes round some atoms.", "The cut breaks 16.5 Mn–O (2.39 to 2.46 Å) and 12.4 Ca–O (2.32 to 2.45 Å) bonds per nm², for the two new faces together.", "In the slab's middle, the orbitals that have a U started from the crystal's own filling. Near its faces they went on from a thinner slab's, which had started from that too. The free atoms were slightly shaken. The outer ions' other fillings weren't searched, and one may lie lower.", "The slab is bare and stoichiometric. A learned potential (PET-OMat) chose its cut and starting positions, from which r²SCAN+U relaxed it, with its middle held. A reconstruction may have been missed.", "The remaining notes are on the crystal's structure and ground state.", "In our tests on oxides, the gap in r²SCAN with a U missed measured ones by 0.5 eV on average, and was about as often too wide as too narrow.", "r²SCAN+U can choose the wrong magnetic order, or give one to a crystal that really has none."], "caution": "Some of these results are doubtful; see the notes after them.", "structure": {"cell": {"a": 3.162, "b": 9.994, "c": 9.696}, "sites": [["Ca", "4d", 0.1815, 0.1478, 0.25], ["Mn", "8e", 0.2984, 0.6126, 0.5684], ["O", "4c", 0.093, 0.25, 0], ["O", "4d", 0.3099, 0.8152, 0.25], ["O", "8e", 0.3015, 0.5275, 0.1079]], "relaxed_in": "r²SCAN+U (U = 1.7 eV on Mn)", "starting_structure": "a measured one from the Crystallography Open Database", "slab": {"atoms": 168, "thickness_A": 19.0, "surface_cell": {"a": 9.7, "b": 9.99, "gamma": 90.0}}}, "values": {"surface_energy_J_per_m2": 0.88, "ionisation_energy_eV": 3.44, "electron_affinity_eV": 1.17, "ionisation_energy_hse06_eV": 4.13, "electron_affinity_hse06_eV": 0.48, "gap_at_face_eV": 2.26, "tensile_surface_stress_averaged_over_directions_N_per_m": 0.1, "outer_atoms_move_out_from_slab_middle_A": {"Ca": -0.17}, "moment_within_spheres_of_topmost_atoms_μB": {"Mn": 3.22}, "their_moment_within_spheres_in_the_crystal_μB": {"Mn": 3.3}}, "ground_state": {"method": "r²SCAN+U", "program": "dft", "energy_above_hull_meV_per_atom": 0, "magnetic_order": "antiferromagnetic"}, "notes_on_the_results": {"notes": ["In HSE06 the crystal and the slab may have their open shells in different states, so its band edges are less sure.", "The surface stress isn't converged with thickness: a thinner slab gives -0.1 N/m."]}, "run_times": {"this_property": ["The learned potential PET-OMat, first guess at the structure, which DFT may not use (56 atoms): 10 s on 4 vCPUs (Intel Xeon).", "The learned potential PET-OMat, screening and relaxations of candidate slabs, 6 runs: from 10 s (at most 96 atoms) to 4.1 min (at most 200 atoms, 6 faces) on 16 vCPUs, summing to 9.6 min.", "r²SCAN+U relaxation in a fixed cell, 10 runs (spin-polarised): from 2.2 min (112 atoms, 6 k-points, cell with vacuum, 6 steps) to 14 min (168 atoms, 6 k-points, cell with vacuum, 6 steps) on 16 vCPUs, summing to 62 min.", "r²SCAN+U single point, 14 runs (spin-polarised): from 12 s (56 atoms, 36 k-points) to 21 min (168 atoms, 12 k-points, cell with vacuum) on 16 vCPUs, summing to 68 min.", "r²SCAN+U single point with band energies, 4 runs (spin-polarised): from 37 s (56 atoms, 16 k-points, bands at 1 k-point) to 32 min (168 atoms, 9 k-points, bands at 14 k-points, cell with vacuum) on 16 vCPUs, summing to 70 min.", "HSE06 single point (56 atoms, 16 k-points, spin-polarised): 57 s on 32 vCPUs (AMD EPYC).", "HSE06 single point (112 atoms, 4 k-points, spin-polarised, cell with vacuum): 3.6 h on 32 vCPUs (Intel Xeon).", "HSE06 single point, unfinished, 2 runs (112 atoms, 4 k-points, spin-polarised, cell with vacuum): 20 h each on 32 vCPUs (Intel Xeon).", "Together these used 1451 vCPU-hours.", "These runs were for 4 cuts of its faces together."]}}